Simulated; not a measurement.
{"material": "amorphous SiO₂/largely crystalline HfO₂ with an oxide layer of 75% Ba and 25% Sr", "family": "dipole layers between amorphous silica and largely crystalline hafnia", "design": {"dopant": "Sr", "codopant": "Ba", "share": 75}, "added_cations_1e14_per_cm2": {"Ba": 5.44, "Sr": 1.81}, "method": "Learned potentials made this structure. NEP89 quenched the two films, and PET-MAD relaxed them, and then, with every mass set to 25 u, melted the middle of the stack at 5000 K, held it at 3200 K for 4.5 ps, cooled it to 1400 K in 9 ps and then to 100 K, and relaxed it. r²SCAN at 500 eV (PAW, Γ point, dipole correction) then relaxed it for up to 12 steps, towards 0.12 eV/Å. Atoms tagged 0 stayed where the potentials put them, and those tagged 2 moved as one body. The undoped stacks' and crystalline oxides' values were calculated beforehand in the DFT code, with the same PAW files. A threshold shift is the vacuum step of a blank, which is the same stack with a layer of HfO₂, less this stack's.", "check_against_measurements": "This method missed its check: for six elements, differences between mean shifts were 0.32 V off, where 0.25 was allowed and predicting no change gives 0.44. That supports a large change's direction, and not its size. The other quantities are unchecked. No measured shift was compared for Ba. Measured with Sr alone, in other stacks: the most negative of five caps of unknown dose (Kirsch et al., Applied Physics Letters, 2008), whose shifts were 0.25 to 0.6 V in size (Sivasubramani et al., VLSI Symposium 2007).", "limits": "There is no silicon channel, gate metal or fixed charge, and the layer was put at the interface by hand. The potentials have no explicit long-range electrostatics. PET-MAD's energies favour large dipoles more than r²SCAN's do, so it probably exaggerates differences between layers. The slab's free faces can set its gap. The melt's height is fixed by an assumed volume for each oxide, which the added thickness mostly repeats.", "note": "This is one small glass. Its step scatters from glass to glass by 0.6 to 1.2 V, depending on the layer, so only the mean of many is a prediction. A state's shares are as the DFT code divides it among the atoms, and another division would give other shares.", "zero_of_the_shifts": "The blank only adds HfO₂ to HfO₂, which should shift nothing, yet its vacuum step lies 0.26 ± 0.05 V from that of the stack with no layer, for an unknown cause. So the zero of these shifts is unsure by about that much, and those from the blank were mostly more negative than the measured ones.", "threshold_shift_of_all_cells_V": {"mean": -1.369, "standard_error": 0.078, "cells": 128, "mean_from_the_stack_with_no_layer": -1.104}, "r2SCAN": {"vacuum_step_hafnia_less_silica_eV": -0.226, "slab_gap_eV": 4.039, "highest_filled_state_shares": {"Si": 0.0, "O": 0.94, "Hf": 0.06, "Sr": 0.0, "Ba": 0.0}, "lowest_empty_state_shares": {"Si": 0.16, "O": 0.69, "Hf": 0.04, "Sr": 0.02, "Ba": 0.08}, "threshold_shift_V": -2.176, "largest_force_left_eV_per_angstrom": 0.116, "dopants": {"Ba": {"effective_coordination_number": 5.79, "oxygen_bond_angstrom": 2.718, "share_of_its_oxygens_on_Si": 0.38, "share_of_its_oxygens_on_Hf": 0.78}, "Sr": {"effective_coordination_number": 5.61, "oxygen_bond_angstrom": 2.531, "share_of_its_oxygens_on_Si": 0.18, "share_of_its_oxygens_on_Hf": 0.91}}, "Si_O_Si_bridges": 44, "oxygens_on_one_Si": 8, "O_O_bonds": 0}, "structure_from_the_learned_potentials": {"cell_angstrom": [10.5, 10.5, 30.0], "elements": "Si O O O O O Si Si Si O O Si O O O O Si O Si O O Si Si O O O Si O O Si O O Si Si O Si O Si O O Si Si Si O O O O O Si O O O O O O O O O Si O O O Si O Si O Si O O O Si O Hf Hf Hf O O O O O O O O O O O O Hf Hf Hf O O Hf Hf Hf O Hf Hf O Hf Hf O O O O O Hf O O O Hf Hf O Hf O O O Hf O Hf O O O O O O O O Hf O O O O O O Hf Hf Hf O Hf O O O O O Sr Ba O O Sr Ba O O Ba Ba Ba Ba O O O", "tags": "1110001011101001010110000001010001111000110010010101001010110110100101012222112221122111111211222121212111221111211122122111122222122121222111221111111111111111", "positions_angstrom": [[9.372, 6.147, 11.352], [9.045, 5.187, 10.084], [4.842, 10.044, 10.305], [1.648, 9.165, 5.842], [3.771, 7.743, 5.464], [7.476, 1.032, 6.105], [6.232, 3.501, 14.36], [8.667, 5.42, 8.518], [7.828, 8.847, 11.703], [7.711, 3.588, 15.024], [5.729, 4.128, 11.068], [5.131, 8.196, 6.251], [10.425, 7.535, 13.989], [7.151, 5.95, 8.398], [3.136, 3.356, 7.407], [6.47, 8.442, 12.494], [9.757, 3.975, 6.496], [8.906, 8.705, 15.992], [4.71, 3.02, 7.379], [3.941, 2.178, 11.062], [2.162, 3.968, 9.784], [0.182, 9.459, 6.458], [2.316, 7.725, 6.16], [6.136, 0.165, 8.127], [9.752, 8.157, 6.12], [8.655, 4.036, 7.684], [6.038, 0.501, 6.567], [2.342, 10.193, 10.94], [9.465, 2.635, 5.69], [2.682, 3.234, 11.171], [4.958, 1.707, 6.441], [1.26, 6.576, 5.741], [10.224, 6.617, 6.306], [3.618, 9.202, 10.918], [6.198, 2.336, 13.247], [5.377, 2.663, 10.475], [0.767, 0.156, 13.085], [5.891, 5.716, 7.409], [1.317, 1.88, 8.709], [0.708, 3.971, 7.213], [6.255, 0.054, 9.736], [4.888, 4.938, 12.229], [0.189, 0.71, 8.867], [9.818, 6.382, 7.877], [3.34, 4.342, 12.184], [0.458, 9.828, 8.034], [9.933, 0.17, 5.742], [6.521, 1.5, 10.536], [9.016, 1.282, 6.458], [1.534, 2.234, 11.776], [6.062, 6.858, 6.235], [10.472, 0.549, 10.476], [9.345, 1.273, 8.079], [4.539, 5.926, 8.301], [3.468, 7.833, 10.068], [2.402, 7.455, 7.77], [8.656, 9.759, 12.726], [9.585, 5.311, 5.567], [0.134, 6.05, 13.35], [0.688, 4.954, 14.342], [4.741, 8.423, 7.822], [3.93, 8.86, 12.478], [1.181, 0.597, 11.623], [5.104, 2.772, 8.924], [5.083, 7.784, 13.047], [5.697, 9.625, 5.744], [1.774, 3.389, 8.278], [9.034, 5.508, 12.832], [5.662, 4.224, 6.809], [4.781, 6.522, 12.055], [3.788, 7.325, 8.577], [8.616, 7.548, 11.13], [4.306, 4.454, 24.096], [7.806, 9.706, 24.114], [6.056, 1.789, 23.0], [7.806, 0.674, 22.722], [2.603, 6.945, 20.798], [5.79, 4.88, 13.569], [6.058, 8.412, 24.484], [4.307, 3.201, 22.511], [7.81, 8.456, 22.529], [5.739, 9.513, 20.473], [5.088, 3.52, 15.492], [6.054, 5.601, 24.529], [6.053, 0.355, 24.536], [1.164, 4.924, 19.598], [5.75, 2.091, 20.864], [0.664, 6.891, 19.881], [4.331, 7.988, 20.198], [8.1, 9.325, 20.6], [6.104, 6.852, 20.68], [4.306, 0.673, 22.714], [10.034, 9.505, 17.546], [10.021, 4.001, 19.006], [4.306, 9.708, 24.111], [0.806, 0.675, 22.715], [0.806, 4.455, 24.102], [7.74, 6.344, 19.38], [4.308, 8.453, 22.528], [4.842, 2.228, 17.09], [7.805, 4.454, 24.1], [9.411, 7.094, 20.877], [2.556, 0.358, 24.532], [6.846, 2.644, 18.041], [10.024, 9.825, 20.534], [0.912, 0.535, 18.321], [2.558, 7.044, 23.009], [9.553, 3.162, 24.475], [9.643, 5.965, 18.499], [0.84, 8.146, 18.402], [4.397, 0.536, 20.351], [0.794, 0.779, 20.215], [9.559, 8.414, 24.485], [7.434, 2.447, 19.904], [6.901, 6.195, 17.644], [7.76, 0.577, 19.948], [7.807, 5.929, 22.716], [9.555, 1.792, 23.004], [4.319, 7.737, 18.262], [9.558, 7.045, 23.01], [2.558, 5.602, 24.529], [8.691, 0.443, 17.558], [4.626, 0.702, 18.434], [3.031, 9.607, 20.072], [2.607, 1.665, 20.837], [2.557, 3.162, 24.467], [0.802, 3.202, 22.518], [9.557, 0.357, 24.536], [2.556, 1.791, 22.998], [7.806, 3.202, 22.514], [9.899, 2.27, 20.258], [9.556, 5.602, 24.53], [0.808, 5.927, 22.715], [0.753, 9.841, 15.946], [0.807, 8.452, 22.528], [8.14, 1.912, 16.392], [0.806, 9.709, 24.11], [6.057, 7.044, 23.008], [6.055, 3.16, 24.469], [9.954, 9.518, 14.423], [8.204, 4.368, 19.87], [8.192, 8.369, 18.876], [4.308, 5.927, 22.711], [2.556, 8.414, 24.482], [6.347, 1.071, 15.953], [4.761, 5.785, 16.628], [3.536, 4.318, 20.313], [9.731, 3.274, 17.186], [9.261, 1.073, 14.875], [2.787, 9.672, 17.5], [8.64, 2.045, 12.555], [5.014, 7.733, 14.633], [4.01, 3.805, 17.923], [6.486, 9.207, 17.156], [8.924, 5.86, 15.94], [1.165, 2.296, 15.512], [4.68, 0.508, 13.975], [7.445, 9.636, 10.306], [3.419, 1.226, 16.034], [0.482, 6.26, 11.714]]}, "structure_after_r2SCAN": {"cell_angstrom": [10.5, 10.5, 30.0], "elements": "Si O O O O O Si Si Si O O Si O O O O Si O Si O O Si Si O O O Si O O Si O O Si Si O Si O Si O O Si Si Si O O O O O Si O O O O O O O O O Si O O O Si O Si O Si O O O Si O Hf Hf Hf O O O O O O O O O O O O Hf Hf Hf O O Hf Hf Hf O Hf Hf O Hf Hf O O O O O Hf O O O Hf Hf O Hf O O O Hf O Hf O O O O O O O O Hf O O O O O O Hf Hf Hf O Hf O O O O O Sr Ba O O Sr Ba O O Ba Ba Ba Ba O O O", "tags": "1110001011101001010110000001010001111000110010010101001010110110100101012222112221122111111211222121212111221111211122122111122222122121222111221111111111111111", "positions_angstrom": [[9.354, 6.045, 11.324], [9.041, 5.087, 10.054], [4.772, 10.032, 10.26], [1.648, 9.165, 5.842], [3.771, 7.743, 5.464], [7.476, 1.032, 6.105], [5.977, 3.305, 14.234], [8.667, 5.42, 8.518], [7.794, 8.72, 11.579], [7.442, 3.314, 14.914], [5.64, 4.127, 11.034], [5.131, 8.196, 6.251], [10.404, 7.401, 13.924], [7.151, 5.95, 8.398], [3.136, 3.356, 7.407], [6.466, 8.272, 12.382], [9.757, 3.975, 6.496], [8.627, 8.426, 15.794], [4.71, 3.02, 7.379], [3.862, 2.146, 10.99], [2.117, 3.978, 9.778], [0.182, 9.459, 6.458], [2.316, 7.725, 6.16], [6.136, 0.165, 8.127], [9.752, 8.157, 6.12], [8.655, 4.036, 7.684], [6.038, 0.501, 6.567], [2.293, 10.166, 10.978], [9.465, 2.635, 5.69], [2.612, 3.199, 11.149], [4.958, 1.707, 6.441], [1.26, 6.576, 5.741], [10.224, 6.617, 6.306], [3.572, 9.183, 10.903], [5.964, 2.255, 13.009], [5.336, 2.629, 10.491], [0.667, 0.128, 13.092], [5.891, 5.716, 7.409], [1.317, 1.88, 8.709], [0.708, 3.971, 7.213], [6.207, 0.015, 9.723], [4.791, 4.894, 12.213], [0.189, 0.71, 8.867], [9.818, 6.382, 7.877], [3.254, 4.282, 12.186], [0.458, 9.828, 8.034], [9.933, 0.17, 5.742], [6.479, 1.451, 10.511], [9.016, 1.282, 6.458], [1.478, 2.193, 11.755], [6.062, 6.858, 6.235], [10.433, 0.522, 10.458], [9.345, 1.273, 8.079], [4.539, 5.926, 8.301], [3.423, 7.818, 10.057], [2.402, 7.455, 7.77], [8.626, 9.648, 12.57], [9.585, 5.311, 5.567], [0.071, 5.903, 13.336], [0.566, 4.768, 14.31], [4.741, 8.423, 7.822], [3.927, 8.82, 12.44], [1.106, 0.562, 11.638], [5.104, 2.772, 8.924], [5.06, 7.723, 12.989], [5.697, 9.625, 5.744], [1.774, 3.389, 8.278], [8.946, 5.444, 12.798], [5.662, 4.224, 6.809], [4.689, 6.466, 12.017], [3.788, 7.325, 8.577], [8.63, 7.45, 11.009], [3.83, 4.045, 23.892], [7.33, 9.298, 23.91], [5.58, 1.381, 22.796], [7.33, 0.266, 22.518], [2.173, 6.566, 20.592], [5.633, 4.785, 13.587], [5.581, 8.003, 24.28], [3.831, 2.792, 22.308], [7.334, 8.047, 22.325], [5.297, 9.161, 20.336], [4.75, 3.188, 15.266], [5.578, 5.192, 24.325], [5.576, -0.054, 24.332], [0.722, 4.545, 19.456], [5.299, 1.726, 20.681], [0.228, 6.528, 19.725], [3.893, 7.627, 19.996], [7.567, 8.994, 20.41], [5.659, 6.48, 20.464], [3.83, 0.265, 22.51], [9.641, 9.196, 17.466], [9.557, 3.691, 18.868], [3.829, 9.299, 23.907], [0.329, 0.266, 22.511], [0.33, 4.046, 23.898], [7.306, 6.022, 19.175], [3.832, 8.045, 22.324], [4.526, 1.93, 16.958], [7.328, 4.045, 23.896], [8.957, 6.709, 20.677], [2.08, -0.051, 24.328], [6.489, 2.317, 17.906], [9.514, 9.514, 20.345], [0.48, 0.22, 18.218], [2.081, 6.635, 22.805], [9.076, 2.753, 24.271], [9.232, 5.637, 18.314], [0.431, 7.806, 18.268], [3.955, 0.182, 20.169], [0.287, 0.474, 20.098], [9.083, 8.005, 24.281], [7.025, 2.117, 19.812], [6.521, 5.866, 17.412], [7.278, 0.238, 19.734], [7.33, 5.52, 22.512], [9.079, 1.384, 22.8], [3.923, 7.416, 18.052], [9.081, 6.636, 22.806], [2.082, 5.194, 24.325], [8.267, 0.095, 17.394], [4.243, 0.394, 18.265], [2.628, 9.233, 19.866], [2.146, 1.288, 20.644], [2.081, 2.754, 24.263], [0.325, 2.793, 22.314], [9.081, -0.052, 24.332], [2.08, 1.382, 22.794], [7.329, 2.793, 22.31], [9.361, 1.939, 20.107], [9.08, 5.194, 24.326], [0.331, 5.518, 22.512], [0.442, 9.625, 15.9], [0.33, 8.044, 22.324], [7.795, 1.615, 16.289], [0.33, 9.3, 23.906], [5.58, 6.636, 22.804], [5.579, 2.751, 24.265], [9.747, 9.317, 14.361], [7.732, 4.072, 19.692], [7.756, 8.052, 18.68], [3.831, 5.518, 22.507], [2.08, 8.006, 24.278], [6.001, 0.824, 15.736], [4.367, 5.498, 16.452], [3.115, 3.951, 20.133], [9.356, 2.94, 17.064], [8.987, 0.834, 14.785], [2.41, 9.372, 17.35], [8.488, 1.896, 12.549], [4.981, 7.644, 14.564], [3.665, 3.512, 17.735], [6.108, 8.888, 16.861], [8.587, 5.623, 15.764], [0.844, 2.053, 15.51], [4.23, 0.593, 13.797], [7.372, 9.53, 10.213], [3.069, 0.963, 15.927], [0.456, 6.084, 11.703]]}, "run_times": ["melt and quench of 2 cells with the learned potential PET-MAD, 64 runs (160 atoms): 3,698 to 8,943 s each on 4 vCPUs (AMD EPYC, Intel Xeon).", "r²SCAN relaxation, 128 runs (160 atoms): 133 to 767 s each on 16 vCPUs (AMD EPYC, Intel Xeon).", "HSE06 single point, 4 runs (160 atoms): 456 to 1,087 s each on 16 vCPUs (AMD EPYC, Intel Xeon)."]}